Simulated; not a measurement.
{"formula": "SrNi2Ir3", "space_group": "P6/mmm", "property": "optical response and colour of a metal", "method": {"name": "r²SCAN", "program": "dft", "known_error": "In our tests on 21 metals, its reflectance near 633 nm missed the measured one by 4 percentage points in the median, but by 19 to 28 in copper, TiN and AuAl₂, and in an earlier test by 38 in VN."}, "notes": ["The spectrum is that of independent particles, without local fields or spin–orbit coupling. The free electrons' damping isn't calculated, but taken as 0.1 eV. The transitions between bands are smeared by 0.1 eV, and their lifetimes, which would smooth peaks and dips, are left out.", "A reflectance is a flat surface's at normal incidence, and the colour is that of its mirror reflection in daylight. They and ε are means over polarisations. The film is free-standing and has that mean ε, and the sunlight is AM1.5G. The sphere is far smaller than the wavelength, and a value for a range is a mean over photon energy. The dip is the lowest clear local minimum from 390 to 750 nm, and its place is only rough.", "The lowest plasmon is taken as the first energy at which ε₁ rises through zero with an ε₂ under 2, or under 5 if that zero is sharp. The strongest peak of energy loss can lie far higher. Over 8 eV ε₁ often grazes zero, so the plasmon can be many eV wide, and another zero could have counted. Its energy hasn't been tested against measurement."], "structure": {"cell": {"a": 5.278, "c": 4.028}, "sites": [["Sr", "1a", 0, 0, 0], ["Ni", "2c", "1/3", "2/3", 0], ["Ir", "3g", 0.5, 0, 0.5]], "relaxed_in": "r²SCAN", "starting_structure": "a calculated one from the Open Quantum Materials Database"}, "values": {"unscreened_plasma_energy_of_free_electrons_eV": 4.83, "least_unscreened_plasma_energy_over_polarisations_eV": 4.19, "polarisation_of_plasmon_and_onset": "across c", "lowest_plasmon_eV": 13.92, "interband_onset_eV": null, "reflectance_percent": {"450 nm": 72, "550 nm": 67, "633 nm": 65, "650 nm": 65}, "permittivity_at_633_nm": {"ε1": -8.2, "ε2": 30}, "dip_in_reflectance": {"wavelength_nm": 650, "reflectance_percent": 65}, "interband_ε2": {"0.5 eV": 91, "0.75 eV": 65, "1 eV": 62, "1.25 eV": 41, "1.5 eV": 36, "2 eV": 30, "3 eV": 12, "5 eV": 6.4}, "plasmonic_quality_−ε1/ε2_at_633_nm": 0.28, "colour_CIELAB": {"L*": 85, "a*": 0, "b*": -3, "C*": 4}, "sunlight_absorbed_by_an_opaque_piece_percent": 29, "daylight_through_a_10_nm_film_percent": 14, "width_of_hyperbolic_range_eV": 0.0, "absorption_of_a_small_sphere_in_water_um2_per_um3": {"400 to 700 nm": 10, "700 to 1350 nm": 3.3}, "mean_interband_ε2_from_800_to_2500_nm": 56}, "ground_state": {"method": "r²SCAN", "program": "dft", "energy_above_hull_meV_per_atom": 33, "magnetic_order": "none"}, "notes_on_the_results": {"notes": ["The free electrons' plasma energy is 4.83 eV (5.1 across c and 4.2 along c). The plasmon is given for light polarised across c, where the crystal conducts best. That polarisation's ε₁ first rises through zero at 7.21 eV, but with an ε₂ of 2.7 that is too damped to count as a plasmon. With such a loss a zero counts only if its width is under a fifth of its energy, and this one's width is 5.08 eV. The lowest zero that is sharp, or has little loss, is the plasmon at 13.92 eV.", "For light polarised across c, the ε₂ of the transitions between bands is already over 1 at 0.3 eV, the lowest energy that is looked at, so no onset is given. A clear window, in which it stays under 1 just above the plasmon, is looked for only where the plasmon lies under 5 eV.", "The absorption of a small sphere of it in water has no strong, clear peak between 0.5 and 5 eV, but rises to 79 μm² per μm³ by 5 eV. The sphere's plasmon needs ε₁ near −3.5 and a small ε₂.", "From 7.73 eV to 7.85 eV, ε₁ is negative for one polarisation and positive for another, and that is the widest of several such stretches. But to count as hyperbolic it has to be larger in size than ε₂ in both, and no such range is 0.05 eV wide. Within that stretch it comes nearest at 7.80 eV, where ε is 0.29 + 3.0i across c and −0.02 + 2.8i along c."]}, "run_times": {"this_property": ["r²SCAN single point with independent-particle optics (6 atoms, 704 k-points, 60 empty bands, k·p interpolation between the k-points): 8.2 min on 4 vCPUs (AMD EPYC)."]}}